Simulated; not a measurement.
{"formula": "Hf7ZrO16", "space_group": "P-1", "property": "point defect", "of": {"defect": "Zr vacancy"}, "method": {"name": "r²SCAN supercell at one k-point, searched from several starting structures in PBEsol, corrected for its size, and set against HSE06's band edges", "program": "VASP 6.6.1, with our DFT code for the band edges and the permittivity, and pydefect 0.10.1 for the correction", "known_error": "This sort of defect wasn't checked systematically, but donors' levels deeper than 0.1 eV were 0.4 eV from measured ones on average, and anion vacancies' 0.6 eV, and localised holes were up to 0.8 eV too deep; formation energies were 0.5 eV off for Schottky and Frenkel pairs, nearly all in halides, and a like calculation of neutral oxygen vacancies was 0.8 eV off."}, "notes": ["Charges from +2 to −4 were calculated, in a supercell of 96 atoms whose images lie 10.2 Å apart. There, at one mean-value k-point, away from Γ, VASP relaxed 75 defect structures with PBEsol, and then, with r²SCAN, the best at each charge that the defect held. A relaxation stops, often at its first step in the second functional, once it is predicted to gain under 4 meV more in the first or 8 meV in the second, and that gain is counted. One that runs out of steps may have up to 50 meV left. The size correction (after Kumagai and Oba) uses a static permittivity of 15 to 20 by axis.", "The remaining notes are on the crystal's structure and ground state.", "The gap in r²SCAN is typically 20 to 30% too narrow, by our tests."], "caution": "Some of these results are doubtful; see the notes after them.", "values": {"host_band_gap_eV": 5.58, "stable_charges": [1, 0, -3, -4], "further_charges_may_be_stable": true, "transition_levels": [{"charges": "+1/0", "above_valence_band_eV": 0.64, "below_conduction_band_eV": 4.95}, {"charges": "0/-3", "above_valence_band_eV": 1.76, "below_conduction_band_eV": 3.82}, {"charges": "-3/-4", "above_valence_band_eV": 2.0, "below_conduction_band_eV": 3.59, "kind": "hole localised at the defect"}], "formation_energy_with_fermi_level_at_valence_band_top_eV": {"+1": 5.8, "0": 6.43, "-1": 8.26, "-2": 10.28, "-3": 11.72, "-4": 13.72}, "formation_energy_with_fermi_level_in_mid_gap_eV": 2.55, "growth_for_these_energies": {"favours_the_defect": "most", "chemical_potentials_from_elements_at_0_K_eV": {"Zr": -9.03}, "in_equilibrium_with": ["O₂ gas at 1000 K and 1 bar", "solid ZrO₂ from the Materials Project"]}, "opposite_growth": {"chemical_potentials_from_elements_at_0_K_eV": {"Zr": -0.4}, "in_equilibrium_with": ["solid ZrO₂ from the Materials Project", "solid ZrO (structure by analogy)"], "adds_to_formation_energy_eV": 8.63}, "unpaired_electrons": {"+1": 1, "0": 0, "-3": 1, "-4": 0}, "capture_of_a_carrier": {"charge_before": -3, "captures": "electron", "zero_phonon_line_eV": 3.59, "relaxation_energy_eV": 1.51, "mean_phonon_energy_meV": 56, "huang_rhys_factor": 26.8, "classical_barrier_to_nonradiative_capture_eV": 0.72, "emission_peak_if_radiative_eV": 2.08, "emission_width_at_300_K_eV": 0.77}}, "structure": {"cell": {"a": 8.501, "b": 8.502, "c": 9.49, "alpha": 110.88, "beta": 108.04, "gamma": 104.81}, "sites": [["Hf", "2i", 0.1248, 0.1172, 0.284], ["Hf", "2i", 0.1249, 0.6171, 0.784], ["Hf", "2i", 0.1667, 0.4087, 0.0337], ["Hf", "2i", 0.166, 0.9085, 0.5341], ["Hf", "2i", 0.3331, 0.091, 0.9659], ["Hf", "2i", 0.3327, 0.59, 0.4655], ["Hf", "2i", 0.375, 0.3833, 0.7161], ["Zr", "2i", 0.3758, 0.8832, 0.2169], ["O", "2i", 0.0886, 0.1317, 0.887], ["O", "2i", 0.0887, 0.6315, 0.387], ["O", "2i", 0.1094, 0.6458, 0.0139], ["O", "2i", 0.1103, 0.1475, 0.5154], ["O", "2i", 0.1317, 0.345, 0.2349], ["O", "2i", 0.1318, 0.8452, 0.7348], ["O", "2i", 0.2442, 0.9525, 0.3635], ["O", "2i", 0.2447, 0.4518, 0.8629], ["O", "2i", 0.2551, 0.0494, 0.1371], ["O", "2i", 0.2552, 0.5479, 0.637], ["O", "2i", 0.3667, 0.1546, 0.7648], ["O", "2i", 0.3678, 0.6529, 0.2649], ["O", "2i", 0.3896, 0.3528, 0.4847], ["O", "2i", 0.3895, 0.8528, 0.9837], ["O", "2i", 0.4098, 0.8668, 0.612], ["O", "2i", 0.4113, 0.368, 0.1122]], "relaxed_in": "r²SCAN", "starting_structure": "an ordered model of a disordered alloy, made by putting other elements into a structure from the Materials Project or the Crystallography Open Database and relaxing it with the learned potential PET-OMat"}, "ground_state": {"method": "r²SCAN", "program": "our DFT code", "energy_above_hull_meV_per_atom": 0, "magnetic_order": "none"}, "notes_on_the_results": {"notes": ["Aligned by the mean electrostatic potential, HSE06's valence-band top lies 0.69 eV below r²SCAN's, and its conduction-band bottom 0.43 eV above r²SCAN's, whose gap is 4.46 eV with the supercell's settings. These values leave out spin–orbit coupling, which hardly changes the ground state's gap. Unless it is said below, a deep level stays put while those edges move, so its depth changes by that edge's shift.", "The level (0/−3) takes more than one electron at once (negative U), and there the charge −1 lies 0.06 eV higher and −2 lies 0.32 eV higher. At the level (−3/−4) the hole is localised on a single O (one with 2 Hf neighbours). Its energy is taken from the orbital that it empties, in the distorted cell with that orbital filled, since r²SCAN would spread it out, and moves with the valence-band top from r²SCAN to HSE06.", "At a charge of −4, its 7 nearest O (at first 2.05 to 2.26 Å away) move about 0.2 Å outwards. At a charge of 0, one O atom nearby moves 1.7 Å towards the site, and then has 2 O at 1.45 to 1.49 Å. At a charge of +1, with one unpaired electron and 69% of the atoms' spin on two O, one O atom nearby moves 2.0 Å, into the empty site, and then has 2 O at 1.35 to 1.41 Å. At a charge of −3 the defect has the localised hole. 66% of its orbital is on one O, with 17% on another O nearby. The first O's 2 bonds to Hf, of 1.91 to 1.97 Å, lengthen by 0.12 Å. The O moves 0.20 Å relative to those neighbours.", "At a charge of −2 it or the atoms near it can rearrange, but the best such structure that was found misses being stable by 0.32 eV where it comes nearest: its 7 nearest O (at first 2.05 to 2.26 Å away) move by up to 0.2 Å outwards and 0.1 Å inwards, and two O have formed a bond of 1.49 Å.", "At a charge of −3 the defect can capture an electron from the conduction-band bottom, which frees 3.59 eV. The atoms then move, by 3.3 amu^½ Å in mass-weighted distance, and give 1.51 eV to phonons, so the emission peaks at 2.08 eV. Of that relaxation, 0.38 eV is the correction for the cell's size, mostly for the ions' polarisation beyond it. The motion and its forces are only those within the cell. By the forces that set off that motion, the phonons' mean energy is 56 meV, and so the Huang–Rhys factor is 27. That makes the band 0.69 eV wide at half its height in the cold, and 0.77 eV at 300 K. The two states' parabolas cross 0.72 eV up, which is the classical barrier to capture without light. Any error in HSE06's gap passes into these energies. Stiff modes rule the phonons' mean energy, so the Huang–Rhys factor is a lower bound. The electron is taken from its band's edge, though by this method it first traps itself in this crystal, by 0.35 eV, which would lower the zero-phonon line by as much. In our tests in GaN, this method's emission peaks were 0.15 to 0.9 eV too low.", "At a charge of +2 at least one starting structure didn't settle, or rearranged the whole cell, and is left out. At a charge of −2 or above, the vacancy's holes can bond the anions around it in many ways. So further starting structures brought those anions together, or moved one towards the empty site. The most promising new structures, if any, were also relaxed in r²SCAN, and count where it finds them clearly lower. A still lower one isn't ruled out.", "These further numbers aren't settled. A state at a charge of +2 isn't counted, since this method can't put a further, loosely held hole on the same footing as the trapped first one. If it is counted, then by r²SCAN's own states, at +2, +1, 0, −1, −2, −3 and −4, without the trapped one, (+2/+1) lies 0.20 eV above the valence-band top.", "With the Fermi level at the valence-band top, Hf on Zr's site and a distant vacancy of Hf together cost 1.2 eV less, so there this vacancy may turn into such a pair. By this method a hole also traps itself in the perfect crystal, by 0.40 eV, so no more than the rest of its depth binds it to the defect.", "O₂ is taken as no richer than at 1000 K and 1 bar, and all else is at 0 K. With the Fermi level less than 2.15 eV below the conduction-band bottom its energy is below zero, so it would form until it had pushed the Fermi level back.", "The size correction reaches 2.6 eV, so the energy at a charge of −4 is less sure. The level (+1/0) lies inside r²SCAN's own valence band, and would leave the gap if it moved with that edge to HSE06's. Only the nearest neighbours are listed, so longer bonds may be left out. HSE06 often makes so wide a gap too narrow, by a few tenths of an eV or, in the widest, by over 2 eV, so levels may lie further from one edge or both than is given, and one just inside the true gap may be missed. The edges' error also passes into the formation energies of charged states, and of those with a shallow or localised carrier."]}, "run_times": {"this_property": ["Our DFT code, r²SCAN single point (48 atoms, 3×3×3 k-mesh): 46 s on 4 vCPUs (Intel Xeon 6975P-C).", "Our DFT code, HSE06 single point with band energies (48 atoms, 12 k-points, bands at 3 k-points): 4.9 min on 32 vCPUs (AMD EPYC).", "Our DFT code, r²SCAN single point with band energies (48 atoms, 36 k-points, bands at 4 k-points): 65 s on 4 vCPUs (Intel Xeon 6975P-C).", "Our DFT code, r²SCAN DFPT Γ-point phonons, permittivity and Born charges with their ground state (48 atoms, 3×3×3 k-mesh, further k-points of its own for the field's response): 13 s on one H100 GPU.", "pydefect, finite-size charge corrections, 69 runs: 2 to 7 s each on 4 vCPUs, summing to 2.8 min.", "Its runs, timed or not, include those on the perfect crystal, and any on an element, but not those behind its hull of competing phases."]}}